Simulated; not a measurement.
{"formula": "BaCo(CO3)2", "space_group": "P-1", "property": "refractive index and optical absorption", "method": {"name": "r²SCAN+U by independent particles, moved to HSE06's gap, without excitons, local fields, phonons or spin–orbit coupling", "program": "dft", "known_error": "We have no test on magnets, and in our tests on 54 other crystals with direct gaps over 1.2 eV, it missed the refractive index measured below the gap by 3% on average."}, "notes": ["In a magnet one shift for all transitions is crude, and those within an ion's own shell, which colour many such crystals, are missing.", "The onsets share the error of HSE06's gap. In our tests on 44 magnetic insulators of 3d metals, HSE06 missed the measured gap, mostly an edge of absorption, by 0.7 eV on average, and was usually too wide.", "The remaining notes are on the crystal's structure and ground state.", "The crystal's structure is within 0.1 Å of space group R-3.", "In our tests on oxides, the gap in r²SCAN with a U missed measured ones by 0.5 eV on average, and was about as often too wide as too narrow.", "r²SCAN+U can choose the wrong magnetic order, or give one to a crystal that really has none.", "With a U, an order of the d orbitals can distort a crystal far more than it really does."], "structure": {"cell": {"a": 5.021, "b": 5.024, "c": 6.364, "alpha": 66.96, "beta": 89.83, "gamma": 60.12}, "sites": [["Ba", "1a", 0, 0, 0], ["Co", "1f", 0.5, 0, 0.5], ["C", "2i", 0.2408, 0.5213, 0.716], ["O", "2i", 0.0455, 0.3902, 0.2757], ["O", "2i", 0.339, 0.711, 0.7229], ["O", "2i", 0.4382, 0.2267, 0.7239]], "relaxed_in": "r²SCAN+U (U = 2.3 eV on Co)", "starting_structure": "a calculated one from the Alexandria database"}, "values": {"refractive_index_at_long_wavelengths": 1.71, "electronic_permittivity": 2.91, "refractive_index_at_589_nm": 1.73, "refractive_index_at_589_nm_by_polarisation": {"perpendicular to the ab plane": 1.6, "at 50° from a": 1.78, "at 20° from b": 1.79}, "birefringence_at_long_wavelengths": 0.182, "birefringence_at_589_nm": 0.194, "abbe_number": 53, "onset_of_direct_absorption_at_1_per_μm_eV": 4.92, "onset_above_band_gap_eV": 0.14, "onset_of_direct_absorption_at_10_per_μm_eV": 6.6, "direct_absorption_at_589_nm_per_μm": 0, "efficiency_of_an_ideal_solar_cell_0.5_μm_thick_by_direct_absorption_percent": 0.0}, "ground_state": {"method": "r²SCAN+U", "program": "dft", "energy_above_hull_meV_per_atom": 26, "magnetic_order": "antiferromagnetic"}, "notes_on_the_results": {"notes": ["Every transition is moved up by 1.27 eV, which makes the least direct gap 4.85 eV, as in HSE06. The band gap in HSE06 is 4.78 eV, and without phonons nothing is absorbed between the two.", "The transition across r²SCAN+U's least direct gap is forbidden or nearly so: its Kane energy 2|p|²/m is under 0.01 eV. No transition at that point up to 3.0 eV higher has a mean Kane energy of 1 eV.", "Some polarisation reaches 1 per μm at 4.88 eV, and at 5.70 eV all of them do, a spread of 0.82 eV. The first polarisation lies at 29° from b and the last at 57° from a, 86° apart. In between, the strongest absorption falls back to 0.00 per μm, at 5.12 eV.", "Up to 12 eV, the mean ε₂, smoothed, has peaks of 0.39 at 5.5 eV, 2.9 at 9.2 eV and 2.7 at 10.7 eV.", "The remaining notes are on the crystal's structure and ground state.", "The crystal's relaxation began in space group R-3 with 10 atoms in the primitive cell, and didn't keep that symmetry."]}, "run_times": {"this_property": ["HSE06 single point with band energies (20 atoms, 24 k-points, bands at 4 k-points, spin-polarised): 44 s on 16 vCPUs (AMD EPYC).", "r²SCAN+U single point with independent-particle optics, 2 runs (20 atoms, 180 k-points, spin-polarised): 68 s (1 k-point for the optics, 54 empty bands) and 32 min (76 empty bands) on 16 vCPUs (AMD EPYC).", "Together these used 9.0 vCPU-hours."]}}